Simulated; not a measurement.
{"material": "amorphous Hf₀.₈Y₀.₂O₁.₃₈N₀.₃₅ on GaN", "family": "amorphous insulators on GaN and silicon carbide", "design": {"channel": "GaN", "host": "Hf", "guest": "Y", "share": 0.2, "nitrogen": 0.2}, "what": "one cell of amorphous Hf₀.₈Y₀.₂O₁.₃₈N₀.₃₅", "formula": "Hf30Y7N13O51", "method": "Quenched from the melt with the learned potential PET-MAD, which also gave the vibrations, and relaxed with its cell in r²SCAN (our DFT code). The gap with vibrations is from one snapshot, so its difference from the gap at rest is noisy. A gap is at Γ. It passes over one filled level for every 20 anions, and up to as many empty ones that are spread over fewer than ten atoms. The optical permittivity is from r²SCAN in VASP.", "check_against_measurements": {"summary": "Barriers for holes were compared with 18 photoemission values from three groups, mostly of simple oxides on GaN. A change of insulator within one group's values was 0.63 eV off, against 1.03 eV for predicting no change, but among the metal oxides alone it was hardly better than predicting no change. Barriers for electrons failed the same check (1.6 eV off, no better than no change), and oxynitrides, the interface's own dipole and the other properties are unchecked.", "properties": {"barrier for holes": {"bar": "missed, with an error in a change of 0.63 eV, where 0.5 was allowed and predicting no change gives 1.03", "least_change_taken_as_resolved": "0.65 eV"}}, "failed": {"barrier for electrons": "an error in a change of 1.63 eV, against a bar of 0.50 and 1.60 for predicting no change"}}, "known_limit": "Against 12 measured cases on GaN and SiC, ten of this method's conduction edges were within about 0.8 eV, as often high as low. MgO's was about 3 eV too low, and that of an oxide of Al and Ti 1.5 eV too high. So a change in the barrier for electrons between insulators was no better than predicting none.", "caveats": ["By our own rule, a cell is partly crystallised if its cations' strongest Bragg peak is over half a perfect crystal's. Glassy ones have 0.15 to 0.4 of it, and some lie between.", "The hybrid's gaps of these glasses can miss those of real films by about 2 eV either way. Silica's is 9.9 eV against a measured 8.9 (Afanas'ev and Stesmans, 2000), and MgO's barriers on GaN are 2.3 eV for holes and 0.1 for electrons, against a measured 1.2 and 2.8 (Supardan and colleagues, 2019)."], "quench_ps": 13.8, "partly_crystallised": false, "density_g_cm3": 8.309, "optical_permittivity_zz": 4.527, "gap_ev": {"r2scan": 3.599, "hse06": 4.465, "dielectric_dependent_pbe0": 4.974, "dielectric_dependent_pbe0_with_vibrations": 4.821}, "cations": {"Hf": {"anions_around": 6.0, "median_bond_angstrom": 2.119}, "Y": {"anions_around": 6.714, "median_bond_angstrom": 2.324}}, "largest_force_left_ev_angstrom": 0.06, "structure_from_learned_potential": {"lattice_angstrom": [[11.154, 0.0, 0.0], [0.0, 11.154, 0.0], [0.0, 0.0, 11.154]], "sites_fractional": [["Hf", 0.1355, 0.8678, 0.5089], ["Hf", 0.3991, 0.8847, 0.1323], ["O", 0.4335, 0.0989, 0.4404], ["Y", 0.6413, 0.6753, 0.1466], ["Hf", 0.1762, 0.6684, 0.3009], ["O", 0.481, 0.5478, 0.739], ["O", 0.5406, 0.2654, 0.7666], ["Hf", 0.018, 0.5312, 0.8465], ["O", 0.6992, 0.4772, 0.6449], ["O", 0.2428, 0.8274, 0.6421], ["Hf", 0.9221, 0.4966, 0.2709], ["N", 0.1405, 0.8987, 0.907], ["O", 0.0052, 0.3587, 0.9147], ["Y", 0.7688, 0.4401, 0.0093], ["Hf", 0.4297, 0.1391, 0.8707], ["Hf", 0.2007, 0.0529, 0.0157], ["Y", 0.9717, 0.1153, 0.5218], ["O", 0.754, 0.2485, 0.9502], ["O", 0.846, 0.5518, 0.8676], ["N", 0.2679, 0.2372, 0.8853], ["Hf", 0.2935, 0.1449, 0.5555], ["O", 0.6064, 0.0695, 0.9166], ["O", 0.1189, 0.4408, 0.7237], ["O", 0.3488, 0.0594, 0.7104], ["N", 0.4438, 0.2222, 0.0549], ["O", 0.1291, 0.1865, 0.6325], ["O", 0.0505, 0.1198, 0.8831], ["N", 0.2914, 0.0301, 0.1913], ["Hf", 0.8882, 0.7612, 0.4012], ["O", 0.7906, 0.1737, 0.4626], ["Hf", 0.7899, 0.3589, 0.5428], ["Hf", 0.2898, 0.8924, 0.8058], ["N", 0.9835, 0.169, 0.3307], ["Hf", 0.8211, 0.2168, 0.2835], ["Hf", 0.593, 0.3921, 0.3188], ["O", 0.6531, 0.3487, 0.1494], ["O", 0.7836, 0.3899, 0.3527], ["O", 0.4521, 0.726, 0.0347], ["N", 0.6339, 0.0449, 0.6515], ["Hf", 0.2969, 0.4198, 0.4082], ["Hf", 0.7162, 0.9067, 0.9024], ["O", 0.8263, 0.0396, 0.8334], ["O", 0.3277, 0.5685, 0.2981], ["O", 0.997, 0.6852, 0.2414], ["Hf", 0.6321, 0.8697, 0.5912], ["O", 0.0514, 0.0098, 0.1176], ["N", 0.7779, 0.0869, 0.1564], ["O", 0.1802, 0.034, 0.4506], ["O", 0.3034, 0.4942, 0.0176], ["O", 0.2797, 0.7724, 0.4107], ["Hf", 0.1165, 0.2727, 0.7893], ["O", 0.0667, 0.7062, 0.4625], ["Hf", 0.4185, 0.1544, 0.2603], ["Hf", 0.9917, 0.9577, 0.8165], ["O", 0.6756, 0.8551, 0.0626], ["O", 0.527, 0.0277, 0.1599], ["Hf", 0.5132, 0.401, 0.6318], ["O", 0.0258, 0.9484, 0.6452], ["N", 0.2266, 0.7671, 0.1457], ["Hf", 0.6309, 0.1786, 0.0784], ["O", 0.6567, 0.9582, 0.4222], ["O", 0.4962, 0.7612, 0.5413], ["O", 0.5829, 0.5706, 0.3041], ["O", 0.8307, 0.246, 0.6806], ["O", 0.6224, 0.5685, 0.9751], ["O", 0.8847, 0.5748, 0.4387], ["O", 0.7763, 0.7955, 0.268], ["Hf", 0.5213, 0.6676, 0.8685], ["Y", 0.9426, 0.1888, 0.0367], ["Hf", 0.2712, 0.6644, 0.9981], ["Y", 0.7827, 0.6402, 0.7057], ["O", 0.9739, 0.9162, 0.4196], ["N", 0.6403, 0.7867, 0.7807], ["O", 0.9703, 0.3664, 0.528], ["O", 0.9773, 0.6195, 0.6852], ["N", 0.3674, 0.9817, 0.9526], ["N", 0.3398, 0.7191, 0.8317], ["O", 0.2488, 0.2356, 0.3619], ["O", 0.8118, 0.5664, 0.1523], ["O", 0.9067, 0.3414, 0.1609], ["Hf", 0.2953, 0.3215, 0.0435], ["Hf", 0.6114, 0.1278, 0.4868], ["Hf", 0.6719, 0.9415, 0.2389], ["Y", 0.3434, 0.6535, 0.6323], ["N", 0.5155, 0.8105, 0.2585], ["O", 0.1062, 0.4881, 0.3355], ["O", 0.1564, 0.2216, 0.113], ["O", 0.09, 0.6423, 0.9642], ["N", 0.6044, 0.3162, 0.4986], ["O", 0.2221, 0.5328, 0.5333], ["Hf", 0.1401, 0.112, 0.2772], ["Hf", 0.455, 0.6878, 0.3743], ["O", 0.352, 0.3148, 0.5696], ["Hf", 0.7044, 0.169, 0.7771], ["O", 0.6064, 0.1861, 0.2954], ["Hf", 0.0447, 0.526, 0.5438], ["Y", 0.0233, 0.8065, 0.0757], ["O", 0.4449, 0.5148, 0.4947], ["O", 0.8896, 0.8369, 0.9131], ["O", 0.7819, 0.7787, 0.5551], ["O", 0.4214, 0.345, 0.2819]]}, "structure_after_r2scan": {"lattice_angstrom": [[11.45, -0.236, -0.115], [-0.236, 11.142, 0.153], [-0.115, 0.153, 10.935]], "sites_fractional": [["Hf", 0.1015, 0.8795, 0.5259], ["Hf", 0.3933, 0.8828, 0.1354], ["O", 0.4387, 0.1001, 0.4511], ["Y", 0.642, 0.6769, 0.1368], ["Hf", 0.1808, 0.6588, 0.313], ["O", 0.4661, 0.5515, 0.7297], ["O", 0.544, 0.2662, 0.7665], ["Hf", 0.0252, 0.5262, 0.848], ["O", 0.6966, 0.4968, 0.6475], ["O", 0.2362, 0.8386, 0.634], ["Hf", 0.9194, 0.4953, 0.2678], ["N", 0.127, 0.9041, 0.902], ["O", 0.0162, 0.3537, 0.9146], ["Y", 0.7604, 0.446, 0.0101], ["Hf", 0.4288, 0.1374, 0.8746], ["Hf", 0.1995, 0.0569, 0.0178], ["Y", 0.9723, 0.1618, 0.5334], ["O", 0.7488, 0.2563, 0.9523], ["O", 0.8615, 0.5481, 0.8788], ["N", 0.274, 0.2315, 0.8984], ["Hf", 0.296, 0.143, 0.5546], ["O", 0.6, 0.0719, 0.9179], ["O", 0.1262, 0.4456, 0.7229], ["O", 0.3486, 0.058, 0.7155], ["N", 0.4477, 0.2145, 0.0588], ["O", 0.142, 0.1921, 0.64], ["O", 0.0535, 0.1253, 0.8872], ["N", 0.2914, 0.0234, 0.199], ["Hf", 0.8874, 0.7495, 0.3945], ["O", 0.7914, 0.1828, 0.4669], ["Hf", 0.7847, 0.3852, 0.5418], ["Hf", 0.2776, 0.8921, 0.8065], ["N", 0.9864, 0.173, 0.3339], ["Hf", 0.8261, 0.2172, 0.2863], ["Hf", 0.5895, 0.3855, 0.3133], ["O", 0.6428, 0.3527, 0.1414], ["O", 0.7785, 0.3905, 0.3455], ["O", 0.4525, 0.721, 0.0314], ["N", 0.6531, 0.0385, 0.6601], ["Hf", 0.303, 0.4102, 0.4101], ["Hf", 0.7063, 0.9163, 0.8863], ["O", 0.8318, 0.0595, 0.8643], ["O", 0.3202, 0.554, 0.2857], ["O", 0.9986, 0.6832, 0.2456], ["Hf", 0.6408, 0.8619, 0.5835], ["O", 0.0564, 0.0017, 0.1247], ["N", 0.7731, 0.0911, 0.161], ["O", 0.1807, 0.0254, 0.4555], ["O", 0.3148, 0.4862, 0.0035], ["O", 0.3023, 0.744, 0.4156], ["Hf", 0.1321, 0.2759, 0.798], ["O", 0.0735, 0.7049, 0.4728], ["Hf", 0.4205, 0.1422, 0.2637], ["Hf", 0.9794, 0.9656, 0.8171], ["O", 0.6816, 0.8607, 0.0518], ["O", 0.5261, 0.0242, 0.1674], ["Hf", 0.5182, 0.4083, 0.6333], ["O", 0.0007, 0.9682, 0.6401], ["N", 0.2298, 0.7613, 0.1475], ["Hf", 0.6279, 0.1788, 0.0822], ["O", 0.6548, 0.9655, 0.4197], ["O", 0.5084, 0.7511, 0.5314], ["O", 0.5798, 0.5624, 0.2888], ["O", 0.8194, 0.2713, 0.6868], ["O", 0.6276, 0.5779, 0.957], ["O", 0.8844, 0.5634, 0.4437], ["O", 0.7675, 0.7892, 0.272], ["Hf", 0.5123, 0.669, 0.8586], ["Y", 0.9284, 0.1904, 0.0234], ["Hf", 0.2794, 0.6546, 0.0006], ["Y", 0.7921, 0.6574, 0.7319], ["O", 0.9795, 0.9021, 0.3909], ["N", 0.6288, 0.7884, 0.7715], ["O", 0.9671, 0.3624, 0.5317], ["O", 0.976, 0.6116, 0.6849], ["N", 0.3572, 0.9784, 0.9579], ["N", 0.3305, 0.7204, 0.8276], ["O", 0.245, 0.2302, 0.3773], ["O", 0.8096, 0.5727, 0.1517], ["O", 0.9007, 0.345, 0.155], ["Hf", 0.3101, 0.3188, 0.0599], ["Hf", 0.6181, 0.1305, 0.4928], ["Hf", 0.6702, 0.9354, 0.2372], ["Y", 0.336, 0.6675, 0.6169], ["N", 0.5211, 0.8041, 0.25], ["O", 0.0926, 0.4884, 0.3379], ["O", 0.1689, 0.2182, 0.1246], ["O", 0.1, 0.6367, 0.9671], ["N", 0.6108, 0.3212, 0.5028], ["O", 0.2249, 0.526, 0.524], ["Hf", 0.1319, 0.1008, 0.2816], ["Hf", 0.4598, 0.6742, 0.3658], ["O", 0.3617, 0.3122, 0.5754], ["Hf", 0.7023, 0.1789, 0.7808], ["O", 0.605, 0.1901, 0.2979], ["Hf", 0.0508, 0.5212, 0.5473], ["Y", 0.0447, 0.7974, 0.08], ["O", 0.4493, 0.5068, 0.4821], ["O", 0.8648, 0.8296, 0.8606], ["O", 0.7887, 0.7773, 0.5537], ["O", 0.4158, 0.3347, 0.272]]}, "run_times": ["r²SCAN and HSE06 on the channel's crystal in our DFT code (4 atoms): 11 s on 16 vCPUs (Intel Xeon).", "melt, quench and vibrations of the glass with PET-MAD, 6 runs (101 atoms): 1,137 to 1,659 s each on 4 vCPUs (AMD EPYC, Intel Xeon).", "r²SCAN relaxation of the glass in our DFT code, 6 runs (101 atoms): 248 to 1,466 s each on 16 vCPUs (Intel Xeon).", "levels of the glass in our DFT code, once with HSE06 and twice with dielectric-dependent PBE0, 6 runs (101 atoms): 626 to 1,851 s each on 16 vCPUs (Intel Xeon).", "melt and quench of the insulator on the channel with PET-MAD, 10 runs (285 atoms): 1,179 to 1,441 s each on 16 vCPUs (AMD EPYC, Intel Xeon).", "r²SCAN relaxation of the stack in our DFT code, 10 runs (375 atoms): 516 to 1,378 s each on 16 vCPUs (Intel Xeon)."]}